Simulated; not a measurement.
{"formula": "Ti(SO4)2", "space_group": "R3", "property": "band gap", "method": {"name": "HSE06, without phonons or spin–orbit coupling, but for the values that name the coupling", "program": "dft", "known_error": "In our tests on 25 oxides of early transition metals to which it gave 2 to 4 eV, HSE06 missed the measured gap, mostly an edge of absorption, by 0.4 eV on average, and was usually too wide."}, "notes": ["HSE06's band edges were sought on its k-mesh, at points where the ground state's bands lie at or near their edges, and where its own levels pointed to a narrower gap. So a place that symmetry doesn't fix is usually taken from those bands, and is only rough.", "Coordinates of k are in the reciprocal axes of the conventional cell."], "caution": "The crystal's structure or ground state is in some doubt; see the notes after the results.", "structure": {"cell": {"a": 8.244, "c": 22.873}, "sites": [["Ti", "3a", 0, 0, 0], ["Ti", "3a", 0, 0, 0.1995], ["Ti", "3a", 0, 0, 0.5015], ["S", "9b", 0.0056, 0.2969, 0.1027], ["S", "9b", 0.0532, 0.6666, 0.2694], ["O", "9b", 0.0341, 0.2103, 0.0486], ["O", "9b", 0.0421, 0.8291, 0.2441], ["O", "9b", 0.0787, 0.8602, 0.5539], ["O", "9b", 0.1491, 0.6715, 0.6147], ["O", "9b", 0.1522, 0.4447, 0.4281], ["O", "9b", 0.1689, 0.7233, 0.3194], ["O", "9b", 0.1857, 0.4518, 0.8153], ["O", "9b", 0.2016, 0.4422, 0.1217]], "relaxed_in": "r²SCAN", "starting_structure": "a calculated one from the Materials Project"}, "values": {"band_gap_eV": 3.93, "gap_type": "indirect", "valence_top_at": "near k = (0.07, 0.4, 0.07)", "conduction_bottom_at": "zone-boundary point k = (0, 0, 1.5)", "least_direct_gap_eV": 3.98, "least_direct_gap_at": "zone-boundary point k = (0, 0.5, 1)", "band_gap_with_spin_orbit_eV": 3.93}, "ground_state": {"method": "r²SCAN", "program": "dft", "energy_above_hull_meV_per_atom": 22, "band_gap_eV": 2.75, "magnetic_order": "none"}, "notes_on_the_results": {"notes": ["Spin–orbit coupling doesn't change the gap in r²SCAN on this structure, and so is taken not to change HSE06's.", "The remaining notes are on the crystal's structure and ground state.", "The crystal lies 22 meV per atom above another structure of this formula, one from our own calculations in space group P-3."]}, "run_times": {"this_property": ["HSE06 single point with band energies (33 atoms, 25 k-points, bands at 6 k-points): 74 s on 16 vCPUs (AMD EPYC).", "r²SCAN+SOC single point with band energies (33 atoms, 25 k-points, with a search for the band edges over many further k-points): 84 s on 16 vCPUs (AMD EPYC).", "Together these used 42 vCPU-minutes.", "Of these, the runs added for a study of the band edges with spin–orbit coupling (methods run: r²SCAN+SOC) used 22 vCPU-minutes.", "A calculation may also rest on runs that weren't added for it."]}}